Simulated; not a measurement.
{"formula": "Sc6As3PS2", "space_group": "C2/m", "property": "Bader charges", "method": {"name": "r²SCAN, with Bader's analysis of the density", "program": "our DFT code", "known_error": "In our tests on over 100 crystals, our DFT code's and VASP's mean charges of an element differed by 0.01 e in the median, and by about 0.3 e at most, in perchlorates, where our DFT code's match a calculation with all the electrons."}, "notes": ["A Bader charge is not an oxidation state: in a salt it's usually smaller, and in an alloy it also counts how the atoms share the space.", "Our own script averages the atoms' charges, and gives any maximum of the density on a bond between two like atoms of a non-metal or metalloid to those atoms.", "Electrons between the atoms, as in an electride, count as an atom's unless the density has a maximum there."], "structure": {"cell": {"a": 16.541, "b": 3.793, "c": 7.586, "beta": 103.28}, "sites": [["Sc", "4i", 0.1638, 0, 0.582], ["Sc", "4i", 0.1659, 0, 0.0836], ["Sc", "4i", 0.4999, 0, 0.2565], ["As", "2a", 0, 0, 0], ["As", "4i", 0.3321, 0, 0.667], ["P", "2c", 0, 0, 0.5], ["S", "4i", 0.3324, 0, 0.1644]], "relaxed_in": "r²SCAN", "starting_structure": "a calculated one from the Alexandria database"}, "values": {"mean_charges_e": {"Sc": 1.68, "As": -1.73, "P": -1.85, "S": -1.51}, "mean_basin_volumes_Å3": {"Sc": 10.8, "As": 28.9, "P": 27.7, "S": 26.0}}, "ground_state": {"method": "r²SCAN", "program": "our DFT code", "energy_above_hull_meV_per_atom": 8, "magnetic_order": "none"}, "run_times": {"this_property": ["Our DFT code, r²SCAN single point with Bader charges (12 atoms, 450 k-points): 21 s on 16 vCPUs (AMD EPYC)."]}}